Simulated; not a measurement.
{"material": "amorphous As₁₇Si₉Se₃₉.₂Te₃₄.₈", "family": "chalcogenide glasses", "design": {"Ge": 0, "As": 17, "Sb": 0, "Si": 9, "Ga": 0, "chalcogens": {"Se": 53, "Te": 47}}, "nominal_atomic_percent": {"As": 17, "Si": 9, "Se": 39.22, "Te": 34.78}, "method": "A learned potential (a NEP fitted to r²SCAN-D3) cooled 16 melts of about 400 atoms from 1400 K at 0.5 K/ps in LAMMPS. The melts were cooled under 0.1 GPa, which was then released. The densities and neighbours are the potential's, at 300 K, over the 16 that stayed amorphous. The mean coordination counts an atom's neighbours, which lie within 1.18 times the sum of the covalent radii. The neighbours are counted in the same way. The rest are means over small cells, which the potential quenched faster. r²SCAN-D3 in the DFT code relaxed the atoms without spin, in a cell whose volume the potential had set, and HSE06 was run on the result. A gap lies between a cell's highest filled and lowest empty levels at Γ. The gap without tail states leaves about four orbitals per hundred atoms out of each band. The formation energy is from the elements' crystals, with no correction. The quench is many orders of magnitude faster than any real melt's, and the glass has no hydrogen or pores, so a deposited film may be denser or lighter. This composition may crystallise or unmix when it is really melted. In tests r²SCAN-D3 lowered the potential's resting cells by 20 to 75 meV/atom, so the potential's structures are approximate.", "check_against_measurements": {"summary": "This method's density was compared with 44 bulk chalcogenide glasses. It was 5% low on average and 12% low at worst, and a change between any two was off by 4.4% (root mean square). Between like glasses of one series it did no better than keeping the volume of an atom constant. The error follows the composition, for a reason that is unchecked. Ge–As–Se glasses with at most 25% Ge and at least 60% Se were 6 to 10% too light and GeS₂ 12%, while selenides with 33 to 40% Ge were within 2%, glasses with Ga within about 3%, and tellurides 0 to 5% too light. The number density is the same quantity over the known mean mass, so it has the same errors. No deposited film was compared, and nor was any gap, formation energy or coordination number.", "properties": {"density": {"bar": "met", "least_change_taken_as_resolved": "13%"}, "number density": {"bar": "met", "least_change_taken_as_resolved": "13%"}}}, "density_g_per_cm3": {"mean": 4.542, "standard_error": 0.005}, "atoms_per_nm3": {"mean": 30.187, "standard_error": 0.036}, "mean_coordination": {"mean": 2.399, "standard_error": 0.004}, "formation_energy_ev_per_atom": {"mean": -0.046, "standard_error": 0.003}, "r2scan_gap_ev": {"mean": 0.727, "standard_error": 0.039}, "r2scan_gap_without_tail_states_ev": {"mean": 1.274, "standard_error": 0.031}, "hse06_gap_ev": {"mean": 1.089, "standard_error": 0.069}, "hse06_gap_without_tail_states_ev": {"mean": 1.701, "standard_error": 0.038}, "each_glass_density_g_per_cm3": [4.56, 4.532, 4.527, 4.53, 4.511, 4.564, 4.567, 4.535, 4.557, 4.546, 4.543, 4.587, 4.52, 4.552, 4.539, 4.504], "neighbours": {"As": {"As": {"number": 0.211, "distance_angstrom": 2.534}, "Si": {"number": 0.006, "distance_angstrom": 2.404}, "Se": {"number": 1.991, "distance_angstrom": 2.434}, "Te": {"number": 0.801, "distance_angstrom": 2.674}}, "Si": {"As": {"number": 0.01, "distance_angstrom": 2.404}, "Si": {"number": 0.003, "distance_angstrom": 2.599}, "Se": {"number": 3.823, "distance_angstrom": 2.293}, "Te": {"number": 0.167, "distance_angstrom": 2.544}}, "Se": {"As": {"number": 0.863, "distance_angstrom": 2.434}, "Si": {"number": 0.877, "distance_angstrom": 2.293}, "Se": {"number": 0.016, "distance_angstrom": 2.368}, "Te": {"number": 0.248, "distance_angstrom": 2.606}}, "Te": {"As": {"number": 0.391, "distance_angstrom": 2.674}, "Si": {"number": 0.043, "distance_angstrom": 2.544}, "Se": {"number": 0.28, "distance_angstrom": 2.606}, "Te": {"number": 1.418, "distance_angstrom": 2.829}}}, "small_cells": {"asked": 6, "relaxed": 6, "with_hse06": 6, "whose_relaxation_ended_early": 0, "with_crystalline_order": 0}, "run_times": ["a learned potential's quench at 0.5 K/ps in LAMMPS, 4 melts to a run, 4 runs (400 atoms): 4,495 to 5,050 s each on 4 vCPUs (AMD EPYC, Intel Xeon).", "a learned potential's quench of 6 small cells in LAMMPS (81 atoms): 195 s on 4 vCPUs (AMD EPYC).", "r²SCAN-D3 relaxation, 6 runs (80 to 83 atoms): 168 to 398 s each on 16 vCPUs (AMD EPYC).", "r²SCAN-D3 single point, 6 runs (80 to 83 atoms): 10 to 13 s each on 16 vCPUs (AMD EPYC).", "HSE06 single point, 6 runs (80 to 83 atoms): 26 to 148 s each on 16 vCPUs (AMD EPYC, Intel Xeon)."]}